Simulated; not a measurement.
{"title": "HF turning OH into H₂O, with a second HF as the proton's relay, on amorphous Al₂O₃ with 7.2 OH per nm²", "sort": "an anion's removal by an acid", "process": "chemical etching, by neutral molecules or atoms in a vacuum, with no ions, light or solvent", "equation": "*Al + *OH + HF(g) + HF(g) → *Al–F + HF(g) + H₂O(g)", "notation": "A star marks an atom that is bound to the rest of the solid, a dot a dangling bond, and (g) one molecule or atom in the gas.", "surface": "amorphous Al₂O₃ with 7.2 OH per nm².", "molecules": ["HF, hydrogen fluoride"], "series": [{"series": "A molecule parts over two of the surface's atoms (the etchant: HF; the surface: amorphous Al₂O₃ with 7.2 OH per nm²; the atoms to which its halves are drawn: Al and OH)", "what_changes": "the proton's relay", "here": "HF"}, {"series": "A molecule parts over two of the surface's atoms (the etchant: HF; the proton's relay: HF; the atoms to which its halves are drawn: a cation and OH)", "what_changes": "the surface and its site", "here": "amorphous Al₂O₃ with 7.2 OH per nm²; Al and OH"}], "method": {"slab": "The slab was cut from a glass that the learned potential PET-MAD-S 1.6 quenched from the melt, and that r²SCAN+rVV10 relaxed to zero stress. Its lower part is held, and carries three split water molecules. That potential placed the water, and annealed the slab, and r²SCAN+rVV10 then chose among several forms. For this record DFT relaxed all but the 52 held atoms of the slab's 111 (Al₃₆H₁₄O₆₁), in a periodic cell of 10.36 by 10.70 Å at 90° (1.11 nm²) that is 25 Å high.", "dft": "Plane-wave PAW DFT, with a cutoff of 570 eV (around which the plane waves fade out), the Γ point alone, Gaussian smearing of 0.01 eV and a dipole correction. Each gas is one molecule in a box, at the same cutoff. Structures were converged on r²SCAN+rVV10's own forces, to 0.03 eV/Å unless a doubt says otherwise, by our optimiser, in which a learned potential only chooses the next point. Each energy is then a single point with a search for lower electronic states, magnetic ones included. The values in HSE06-D3(BJ), rev-vdW-DF2, RPBE and ωB97M-V are such single points on r²SCAN+rVV10's structures, and not those methods' own minima or saddles. RPBE has no dispersion term, so can put a state that dispersion binds, as it does a large adsorbed molecule, far too high.", "search": "Paths were searched with the potential PET-MAD (PET-MAD-S 1.6, learned from r²SCAN without spin), with D3(BJ) added. From 16 choices of reacting atoms it relaxed 179 poses with the bonds half made, tried to climb from 26 of them to saddles, and drove the bonds from 16 other starts, and found 32 paths, repeats included. The choices were of these sorts: over two bonded atoms; over two atoms that aren't bonded. 2 of the lowest paths were then tried in DFT. Each saddle has a negative curvature in DFT, and was followed down on both sides. A lower path, or another reaction altogether, may exist. Any barrier between the gas and the path's start wasn't searched for in DFT. Beside those counts, a second search from 40 new starts, with another learned potential, offered DFT two further paths. The lowest product was also sought by a second search, from new starts.", "zero_point_terms": "They are harmonic, from the vibrations of 14 atoms at and around the reacting bonds, with all the others held.", "warnings": "The optimiser's points go through the program's interface for dynamics, which can warn of a trajectory's energy whenever the search jumps to an unrelated structure. A real change of electronic state at a given structure shows against its single point, and is then listed as a doubt."}, "known_errors": ["This sort of step hasn't been checked against measurements. Where 17 saddles from the same search were set against experiments, mostly for small molecules on silicon and metals, r²SCAN+rVV10's energy from the gas was off by 0.38 eV on average (70% of their mean size), and too low in 16.", "In a random 44 steps with a whole barrier, a harder search from another seed moved that by a mean 0.04 eV (3%), and lowered no highest saddle by over 0.05 eV, but in two it found only a barrier 0.3 or 0.5 eV (5 or 48%) higher. Of eight with a partial or stray path, it lowered one by 1.05 eV (75% of those barriers' mean). Of 11 with no barrier, it gave a saddle in one. ", "Energies are electronic ones, extrapolated to no smearing, with no zero-point, thermal or entropy terms and no spin–orbit coupling. They hold for this slab and coverage, and the slab's size wasn't varied for this case."], "doubts": ["This is one patch of 1.1 nm² of one glass, whose sites differ from each other and from other patches'."], "reacting_bonds": {"mechanism_searched": "The molecule's F goes to Al. Its H goes to OH, which leaves as H₂O. The proton goes by way of a second HF, which takes it and gives up one of its own.", "site_and_mechanism": "over two bonded atoms", "bonds_to_form": ["Al75–F112", "F114–H113", "O106–H115"], "bonds_to_break": ["F112–H113", "F114–H115"], "bonds_free_to_break_or_stay": ["O106–Al75"]}, "outcome": "One saddle was found on the path. The step's largest rise is from the path's end to the products apart.", "values": [{"quantity": "barrier", "definition": "The energy of the saddle less that of the adsorbed complex. The path itself starts 0.08 eV above the latter, and no barrier between those two was calculated.", "eV": {"r²SCAN+rVV10": 0.41, "HSE06-D3(BJ)": 0.49, "rev-vdW-DF2": 0.41, "RPBE": 0.45, "ωB97M-V": 0.42}, "agreement": "The slab's 4 methods with dispersion span 0.08 eV, or 20% of r²SCAN+rVV10's value.", "zero_point_term_to_add_eV": {"r²SCAN+rVV10": -0.03}}, {"quantity": "saddle's energy from the gas", "definition": "The energy of the saddle less that of the reactants apart. It's negative where the saddle lies below the gas's level.", "eV": {"r²SCAN+rVV10": -1.3, "HSE06-D3(BJ)": -1.12, "rev-vdW-DF2": -1.15, "RPBE": -0.62, "ωB97M-V": -1.08}, "agreement": "The slab's 4 methods with dispersion agree on the sign, and span 0.22 eV, or 17% of r²SCAN+rVV10's value. RPBE, without dispersion, has the same sign as r²SCAN+rVV10.", "zero_point_term_to_add_eV": {"r²SCAN+rVV10": 0.15}}, {"quantity": "reverse barrier", "definition": "The energy of the saddle less that of the path's end.", "eV": {"r²SCAN+rVV10": 0.49, "HSE06-D3(BJ)": 0.47, "rev-vdW-DF2": 0.43, "RPBE": 0.37, "ωB97M-V": 0.56}, "agreement": "The slab's 4 methods with dispersion span 0.13 eV, or 27% of r²SCAN+rVV10's value.", "zero_point_term_to_add_eV": {"r²SCAN+rVV10": -0.14}}, {"quantity": "largest rise", "definition": "Each method's own largest rise from one state to a later one, between the reactants and the products, among the states that it calculated. In r²SCAN+rVV10 it's from the path's end to the products apart.", "eV": {"r²SCAN+rVV10": 1.13, "HSE06-D3(BJ)": 0.99, "rev-vdW-DF2": 0.96, "RPBE": 0.45, "ωB97M-V": 1.02}, "agreement": "The slab's 4 methods with dispersion span 0.17 eV, or 15% of r²SCAN+rVV10's value.", "zero_point_term_to_add_eV": {"r²SCAN+rVV10": -0.27}}, {"quantity": "adsorption energy", "definition": "The energy of the adsorbed complex less that of the reactants apart. It's negative where the gas binds, before it reacts. Only places near the reacting sites were searched.", "eV": {"HSE06-D3(BJ)": -1.61, "rev-vdW-DF2": -1.57, "RPBE": -1.07, "ωB97M-V": -1.5}, "zero_point_term_to_add_eV": {"r²SCAN+rVV10": 0.18}}, {"quantity": "reaction energy", "definition": "The energy of the products apart less that of the reactants apart. It's negative where the step releases energy. The surface after was relaxed from this path's end, and may not be in its lowest form.", "eV": {"r²SCAN+rVV10": -0.66, "HSE06-D3(BJ)": -0.62, "rev-vdW-DF2": -0.63, "RPBE": -0.68, "ωB97M-V": -0.62}, "agreement": "The slab's 4 methods with dispersion agree on the sign, and span 0.04 eV, or 6% of r²SCAN+rVV10's value. RPBE, without dispersion, has the same sign as r²SCAN+rVV10.", "zero_point_term_to_add_eV": {"r²SCAN+rVV10": 0.02}}, {"quantity": "reaction energy to the lowest product found", "definition": "The same equation's energy, to the lowest product of a separate search over sites and conformers, which a learned potential proposed and DFT relaxed. No path to that product was calculated. This case's series take this value. Its route or site: over two bonded atoms. In it Al73 is bonded to F112, O76, O57, O82 and O85; F112 is bonded to Al73.", "eV": {"r²SCAN+rVV10": -0.73, "HSE06-D3(BJ)": -0.68, "rev-vdW-DF2": -0.68, "RPBE": -0.76, "ωB97M-V": -0.7}, "agreement": "The slab's 4 methods with dispersion agree on the sign, and span 0.05 eV, or 7% of r²SCAN+rVV10's value. RPBE, without dispersion, has the same sign as r²SCAN+rVV10."}, {"quantity": "reaction energy before anything leaves", "definition": "The energy of the path's end less that of the reactants apart.", "eV": {"r²SCAN+rVV10": -1.79, "HSE06-D3(BJ)": -1.59, "rev-vdW-DF2": -1.58, "RPBE": -1.0, "ωB97M-V": -1.64}, "agreement": "The slab's 4 methods with dispersion agree on the sign, and span 0.21 eV, or 12% of r²SCAN+rVV10's value. RPBE, without dispersion, has the same sign as r²SCAN+rVV10.", "zero_point_term_to_add_eV": {"r²SCAN+rVV10": 0.29}}, {"quantity": "desorption energy of what leaves", "definition": "The energy of the products apart less that of the path's end. It includes the surface's relaxation afterwards, and no barrier to it was searched for.", "eV": {"r²SCAN+rVV10": 1.13, "HSE06-D3(BJ)": 0.97, "rev-vdW-DF2": 0.96, "RPBE": 0.32, "ωB97M-V": 1.02}, "agreement": "The slab's 4 methods with dispersion agree on the sign, and span 0.17 eV, or 15% of r²SCAN+rVV10's value. RPBE, without dispersion, has the same sign as r²SCAN+rVV10.", "zero_point_term_to_add_eV": {"r²SCAN+rVV10": -0.27}}], "rate_constants": {"about": "log₁₀ of rates in s⁻¹ over one saddle at one site, by harmonic transition-state theory. Each takes its method's energies, and r²SCAN+rVV10's quantum vibrations of the atoms that the zero-point terms cover, with those under 50 cm⁻¹ raised to that. The spread is that of the methods with dispersion. It isn't the whole error, since tunnelling, other paths, anharmonic motion and the other atoms' entropy are left out. None is given where a barrier is too low for the theory, or from a molecule that the method binds by under 3kT. They haven't been checked against measurements, and aren't rates of growth or etching.", "tables": [{"of": "From the adsorbed complex over the saddle. The molecule can desorb instead, so this doesn't rank gases by how readily they react. The products lie above this saddle, so the whole step can be far slower.", "rates": [{"celsius": 25, "log10_per_second": {"r²SCAN+rVV10": 6.0, "HSE06-D3(BJ)": 4.8, "rev-vdW-DF2": 6.0, "RPBE": 5.4, "ωB97M-V": 5.9}, "spread_in_decades": 1.2}, {"celsius": 250, "log10_per_second": {"r²SCAN+rVV10": 8.9, "HSE06-D3(BJ)": 8.2, "rev-vdW-DF2": 8.9, "RPBE": 8.5, "ωB97M-V": 8.8}, "spread_in_decades": 0.7}, {"celsius": 600, "log10_per_second": {"r²SCAN+rVV10": 10.4, "HSE06-D3(BJ)": 10.0, "rev-vdW-DF2": 10.4, "RPBE": 10.2, "ωB97M-V": 10.4}, "spread_in_decades": 0.4}]}, {"of": "Backwards from the path's end over the saddle. The molecule can desorb instead, so this doesn't rank gases by how readily they react.", "rates": [{"celsius": 25, "log10_per_second": {"r²SCAN+rVV10": 6.9, "HSE06-D3(BJ)": 7.2, "rev-vdW-DF2": 7.9, "RPBE": null, "ωB97M-V": 5.6}, "spread_in_decades": 2.3}, {"celsius": 250, "log10_per_second": {"r²SCAN+rVV10": 9.5, "HSE06-D3(BJ)": 9.7, "rev-vdW-DF2": 10.1, "RPBE": null, "ωB97M-V": 8.8}, "spread_in_decades": 1.3}, {"celsius": 600, "log10_per_second": {"r²SCAN+rVV10": 10.9, "HSE06-D3(BJ)": 11.0, "rev-vdW-DF2": 11.2, "RPBE": null, "ωB97M-V": 10.5}, "spread_in_decades": 0.7}]}]}, "notes": ["In the potential, 4 of the 32 paths that were found reached the product with no saddle.", "DFT's first path had no barrier, and ended on the surface, before anything left, at -1.84 eV from the reactants apart in r²SCAN+rVV10. It then tried the proposed paths whose products the potential put lower. This record gives the second path. The first's reaction energy, with any further reactions, is -0.01 eV."], "states": {"about": "All of these are r²SCAN+rVV10's, unless a key names another method. An atom's number is its place in the cell, and a bonded neighbour is any atom within about 1.3 times the sum of the covalent radii, which at a saddle can be a mere contact. Energies count from the surface before the step, with any arriving gas far away. An imaginary wavenumber is from DFT's curvature along a direction that the optimiser's model gave, so its size is a lower limit. Stiff vibrations are the harmonic ones above 1300 cm⁻¹, of the atoms around the reacting bonds alone. A slab's gap and edges are those of the whole thin slab at its k-points, surface states and underside included, so they aren't the material's own. Where a molecule has no bound empty level, its LUMO is a state of its box. The dipole is the whole cell's, and is positive where its positive end is on top.", "in_order": [{"state": "the surface before the step", "is": "a minimum", "lengths_Å": {"O106–Al75": 1.71}, "stiff_vibrations_per_cm": [1418, 2185, 3899, 3921], "bonded_neighbours_Å": {"Al75": "O106 1.71, O90 1.78, O77 1.86, O100 1.90, O79 2.17", "O106": "H107 0.96, Al75 1.71"}, "bader_charges_e": {"Al75": 2.59, "O106": -1.44}, "gap_eV": {"r²SCAN+rVV10": 4.59, "HSE06-D3(BJ)": 5.68}, "band_edges_from_the_vacuum_eV": {"r²SCAN+rVV10": {"highest_filled": -6.72, "lowest_empty": -2.14}, "HSE06-D3(BJ)": {"highest_filled": -7.6, "lowest_empty": -1.92}}, "dipole_e_Å": -0.24}, {"state": "the first arriving gas", "is": "a molecule of HF", "lengths_Å": {"F112–H113": 0.92}, "stiff_vibrations_per_cm": [4095], "bonded_neighbours_Å": {"F112": "H113 0.92", "H113": "F112 0.92"}, "bader_charges_e": {"F112": -0.72, "H113": 0.72}, "homo_lumo_gap_eV": {"r²SCAN+rVV10": 9.73, "HSE06-D3(BJ)": 10.74}}, {"state": "the second arriving gas", "is": "a molecule of HF", "lengths_Å": {"F114–H115": 0.92}, "stiff_vibrations_per_cm": [4095], "bonded_neighbours_Å": {"F114": "H115 0.92", "H115": "F114 0.92"}, "bader_charges_e": {"F114": -0.72, "H115": 0.72}, "homo_lumo_gap_eV": {"r²SCAN+rVV10": 9.73, "HSE06-D3(BJ)": 10.74}}, {"state": "the adsorbed complex", "is": "a minimum off the path, the lowest that was found with the gas whole, which may lie at another site", "lengths_Å": {"F114–H113": 1.44, "F112–H113": 0.98, "F114–H115": 1.13, "H115–O106": 1.21, "F112–H101": 1.73}, "stiff_vibrations_per_cm": [1352, 1364, 1531, 2694, 3000, 3535, 3868], "bonded_neighbours_Å": {"H101": "O100 0.98", "O106": "H107 0.96, H115 1.21, Al75 1.81", "F112": "H113 0.98", "H113": "F112 0.98", "F114": "H115 1.13", "H115": "F114 1.13, O106 1.21"}, "bader_charges_e": {"H101": 0.66, "O106": -1.37, "F112": -0.78, "H113": 0.74, "F114": -0.78, "H115": 0.69, "sum over the atoms from the gas": -0.12}, "gap_eV": {"r²SCAN+rVV10": 4.57, "HSE06-D3(BJ)": 5.7}, "dipole_e_Å": -0.69, "other_bonds_since_the_reactants": "O69–H108 formed, and O79–H108 parted"}, {"state": "the path's start", "is": "a minimum", "energy_eV": -1.64, "lengths_Å": {"Al75–F112": 3.87, "F114–H113": 1.48, "O106–H115": 1.27, "F112–H113": 0.97, "F114–H115": 1.08, "O106–Al75": 1.78}}, {"state": "the saddle", "is": "a saddle", "energy_eV": -1.3, "lengths_Å": {"Al75–F112": 2.33, "F114–H113": 1.33, "O106–H115": 1.23, "F112–H113": 1.02, "F114–H115": 1.12, "O106–Al75": 1.8}, "angles_deg": {"H113–F112–Al75": 105, "O106–Al75–F112": 82, "F112–H113–F114": 162, "H115–F114–H113": 87, "F114–H115–O106": 167, "Al75–O106–H115": 117}, "imaginary_wavenumber_per_cm": 150, "stiff_vibrations_per_cm": [1332, 1413, 1712, 2503, 2515, 3818, 3885], "bonded_neighbours_Å": {"Al75": "O90 1.75, O106 1.80, O100 1.83, O77 1.88, F112 2.33", "O106": "H107 0.96, H115 1.23, Al75 1.80", "F112": "H113 1.02, Al75 2.33", "H113": "F112 1.02", "F114": "H115 1.12", "H115": "F114 1.12, O106 1.23"}, "bader_charges_e": {"Al75": 2.6, "O106": -1.38, "F112": -0.81, "H113": 0.74, "F114": -0.76, "H115": 0.69}, "gap_eV": {"r²SCAN+rVV10": 4.63, "HSE06-D3(BJ)": 5.71}, "dipole_e_Å": -0.42}, {"state": "the path's end", "is": "a minimum", "energy_eV": -1.79, "lengths_Å": {"Al75–F112": 1.76, "F114–H113": 0.97, "O106–H115": 0.98, "F112–H113": 1.47, "F114–H115": 1.7, "O106–Al75": 1.97}, "stiff_vibrations_per_cm": [1343, 1736, 2945, 3134, 3373, 3475, 3885], "bonded_neighbours_Å": {"Al75": "F112 1.76, O90 1.77, O100 1.91, O77 1.91, O106 1.97", "O106": "H115 0.98, H107 0.98, Al75 1.97", "F112": "Al75 1.76", "H113": "F114 0.97", "F114": "H113 0.97", "H115": "O106 0.98"}, "bader_charges_e": {"Al75": 2.61, "O106": -1.34, "F112": -0.87, "H113": 0.75, "F114": -0.77, "H115": 0.66}, "gap_eV": {"r²SCAN+rVV10": 4.64, "HSE06-D3(BJ)": 5.73}, "dipole_e_Å": -0.37, "other_bonds_since_the_reactants": "Al75–O79 parted"}, {"state": "the surface after the step", "is": "a minimum", "lengths_Å": {"Al75–F112": 1.66}, "stiff_vibrations_per_cm": [1436, 1984, 3899], "bonded_neighbours_Å": {"Al75": "F112 1.66, O90 1.78, O77 1.85, O100 1.89, O79 2.11", "F112": "Al75 1.66"}, "bader_charges_e": {"Al75": 2.6, "F112": -0.89}, "gap_eV": {"r²SCAN+rVV10": 4.64, "HSE06-D3(BJ)": 5.72}, "band_edges_from_the_vacuum_eV": {"r²SCAN+rVV10": {"highest_filled": -6.95, "lowest_empty": -2.31}, "HSE06-D3(BJ)": {"highest_filled": -7.81, "lowest_empty": -2.1}}, "dipole_e_Å": -0.35}, {"state": "the first leaving gas", "is": "a molecule of HF", "lengths_Å": {"F114–H113": 0.92}, "stiff_vibrations_per_cm": [4092], "bonded_neighbours_Å": {"H113": "F114 0.92", "F114": "H113 0.92"}, "bader_charges_e": {"H113": 0.72, "F114": -0.72}, "homo_lumo_gap_eV": {"r²SCAN+rVV10": 9.74, "HSE06-D3(BJ)": 10.74}}, {"state": "the second leaving gas", "is": "a molecule of H₂O", "lengths_Å": {"O106–H115": 0.96}, "stiff_vibrations_per_cm": [1642, 3811, 3912], "bonded_neighbours_Å": {"O106": "H115 0.96, H107 0.96", "H115": "O106 0.96"}, "bader_charges_e": {"O106": -1.14, "H115": 0.57}, "homo_lumo_gap_eV": {"r²SCAN+rVV10": 7.22, "HSE06-D3(BJ)": 7.97}}]}, "structures": {"about": "Positions in Å of the reacting groups and the atoms that hold them, with the vacuum along +z. The minima and saddles are r²SCAN+rVV10's. The slab is periodic in its plane, so two bonded atoms may be printed a cell apart.", "the path's start": "Al75 9.10 2.48 15.76; O77 9.38 0.90 14.88; O79 10.64 2.90 14.36; O90 8.66 4.14 15.36; O100 7.61 1.54 16.35; O106 10.10 2.43 17.23; H107 10.57 3.20 17.56; F112 7.13 1.53 18.95; H113 8.05 1.21 19.01; F114 9.44 0.79 18.78; H115 9.81 1.56 18.11", "the saddle": "Al75 8.99 2.54 16.01; O77 9.40 1.04 14.96; O79 10.77 2.96 14.17; O90 8.68 4.11 15.29; O100 7.65 1.41 16.51; O106 10.38 2.59 17.14; H107 11.25 2.77 16.77; F112 7.93 3.59 17.80; H113 8.67 3.77 18.47; F114 9.85 3.77 19.08; H115 10.24 3.20 18.19", "the path's end": "Al75 9.13 2.60 16.17; O77 9.54 1.09 15.10; O79 10.78 2.98 13.90; O90 8.72 4.11 15.34; O100 7.57 1.52 16.33; O106 11.03 2.84 16.63; H107 11.75 3.16 16.05; F112 8.88 2.96 17.88; H113 9.88 3.62 18.72; F114 10.75 3.94 19.02; H115 11.16 3.26 17.51"}, "notes_on_the_results": {"doubts": ["By the adsorbed complex, O79–H108 parted too. The equation doesn't show that, and the energies include it."]}, "run_times": ["search for the step's paths with the learned potential PET-MAD and D3(BJ) (115 atoms): 2,705 s on 16 vCPUs (AMD EPYC).", "starts for a second search with the learned potential PET-MAD and D3(BJ) (115 atoms): 410 s on 8 vCPUs (AMD EPYC).", "searches for saddles and their ends with a learned potential, and not DFT (115 atoms): 221 s on one shared H100.", "single points on a second search's paths with the learned potential PET-MAD and D3(BJ) (115 atoms): 279 s on 4 vCPUs (AMD EPYC).", "r²SCAN+rVV10 relaxation, with the learned potential PET-MAD choosing the steps, 15 runs (110 to 115 atoms): 30 to 113 s each on 16 vCPUs (AMD EPYC, Intel Xeon).", "r²SCAN+rVV10 single point, with a search for lower electronic states, 20 runs (110 to 115 atoms): 30 to 64 s each on 16 vCPUs (AMD EPYC, Intel Xeon).", "r²SCAN+rVV10 relaxation of a molecule in the DFT code, with the learned potential PET-MAD choosing the steps, 5 runs (2 to 3 atoms): 11 to 28 s each on 8 vCPUs (AMD EPYC, Intel Xeon).", "r²SCAN+rVV10 single point of a molecule in the DFT code, with a search for lower electronic states, 5 runs (2 to 3 atoms): 12 to 23 s each on 8 vCPUs (AMD EPYC, Intel Xeon).", "r²SCAN+rVV10 search for saddles and their ends in the DFT code, with the learned potential PET-MAD choosing the steps, 2 runs (115 atoms): 133 to 296 s each on 16 vCPUs (AMD EPYC).", "search for the lowest product with the learned potential PET-MAD and D3(BJ), 2 runs (113 to 115 atoms): 488 to 738 s each on 16 vCPUs (AMD EPYC).", "first guesses at the step's saddles with the learned potential PET-MAD and D3(BJ) (113 atoms): 582 s on 16 vCPUs (AMD EPYC).", "relaxations with a learned potential, and not DFT (110 atoms): 34 s on one shared H100.", "checks of the proposed structures with the learned potential PET-MAD and D3(BJ) (113 atoms): 59 s on 8 vCPUs (AMD EPYC).", "relaxations with the learned potential PET-MAD and D3(BJ) (110 atoms): 89 s on 8 vCPUs (AMD EPYC).", "rev-vdW-DF2 single point, with a search for lower electronic states, 2 runs (110 to 111 atoms): 32 to 35 s each on 16 vCPUs (AMD EPYC).", "RPBE single point, with a search for lower electronic states, 2 runs (110 to 111 atoms): 25 to 27 s each on 16 vCPUs (AMD EPYC).", "HSE06-D3(BJ) single point, with a search for lower electronic states, 2 runs (110 to 111 atoms): 11 to 12 s each on one H200.", "ωB97M-V single point, with a search for lower electronic states, 2 runs (110 to 111 atoms): 18 to 20 s each on one H200.", "rev-vdW-DF2 single point of a molecule in the DFT code, with a search for lower electronic states, 5 runs (2 to 3 atoms): 9 to 14 s each on 8 vCPUs (AMD EPYC).", "RPBE single point of a molecule in the DFT code, with a search for lower electronic states, 5 runs (2 to 3 atoms): 6 to 10 s each on 8 vCPUs (AMD EPYC, Intel Xeon).", "HSE06-D3(BJ) single point of a molecule in the DFT code, with a search for lower electronic states, 5 runs (2 to 3 atoms): 10 to 19 s each on 8 vCPUs (AMD EPYC, Intel Xeon).", "ωB97M-V single point of a molecule in the DFT code, with a search for lower electronic states, 5 runs (2 to 3 atoms): 27 to 55 s each on 8 vCPUs (AMD EPYC, Intel Xeon).", "rev-vdW-DF2 single points on 3 structures in the DFT code, with a search for lower electronic states (115 atoms): 105 s on 16 vCPUs (Intel Xeon).", "RPBE single points on 3 structures in the DFT code, with a search for lower electronic states (115 atoms): 76 s on 16 vCPUs (Intel Xeon).", "HSE06-D3(BJ) single points on 3 structures in the DFT code, with a search for lower electronic states (115 atoms): 32 s on one H200.", "ωB97M-V single points on 3 structures in the DFT code, with a search for lower electronic states (115 atoms): 68 s on one H200.", "r²SCAN+rVV10 force constants by finite differences in the DFT code, 9 runs (110 to 115 atoms): 616 to 1,269 s each on 16 vCPUs (AMD EPYC 9755, Intel Xeon 6975P-C).", "r²SCAN+rVV10 force constants by finite differences in the DFT code, 5 runs (2 to 3 atoms): 24 to 53 s each on 8 vCPUs (AMD EPYC).", "rev-vdW-DF2 single points on 4 structures in the DFT code, with a search for lower electronic states (115 atoms): 114 s on 16 vCPUs (AMD EPYC).", "RPBE single points on 4 structures in the DFT code, with a search for lower electronic states (115 atoms): 79 s on 16 vCPUs (AMD EPYC).", "HSE06-D3(BJ) single points on 4 structures in the DFT code, with a search for lower electronic states (115 atoms): 41 s on one H200.", "ωB97M-V single points on 4 structures in the DFT code, with a search for lower electronic states (115 atoms): 68 s on one H200."]}